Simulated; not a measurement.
{"material": "CuAl with Pt on 1 of 10 Cu sites and Zn on 5 of 10 Al sites", "family": "alloyed compounds of solder joints and wire bonds", "design": {"compound": "CuAl", "pad_additive": "Pt", "pad_percent": 10, "solder_additive": "Zn", "solder_percent": 50}, "formula": "Cu9PtAl5Zn5", "started_from": "a measured structure of the plain compound (El-Boragy et al., Journal of the Less-Common Metals 29, 133, 1972; Crystallography Open Database 9017528)", "space_group_of_that_start": "C2/m", "method": "r²SCAN, at 0 K, with the cell and atoms relaxed and without spin–orbit coupling", "check_against_measurements": {"summary": "For plain compounds the change of volume passed its check against diffraction, where differences between two missed by 1.6 percentage points (root mean square, 106 crystals), or 2.1 for those of Fe and Co (19). So did an additive's effect on it in alloys without Fe or Co, missing by 0.8 in 10 series. The heat was compared with calorimetry on 52 crystals, and on 11 additions, whose effects it missed by 3.7 kJ for each mole of atoms, against a bar of 2.5, and the energy above rivals is unchecked.", "properties": {"change of volume": {"bar": "missed, with an error in an additive's effect of 1.01 percentage points in alloys with Fe or Co, the only ones that missed, against a bar of 1 and 1.7 for predicting no change", "least_change_taken_as_resolved": "2.2 percentage points"}, "heat of reaction": {"bar": "missed, with an error in a change of 11 kJ for each mole of atoms, against a bar of 8 and 27 for predicting no change", "least_change_taken_as_resolved": "11.1 kJ/mol of atoms"}}}, "warnings": "The compound is in the lowest of the ordered structures that were tried, which isn't always the one that is known, and it may form only when hot or under pressure. Most measured compounds of Cu, Ni, Fe and Co give out more heat than is calculated, so a positive heat needn't mean that one doesn't form. The rivals are the elements and a list of binary compounds, calculated in the same way, with no solid solutions or ternary compounds. Phonons aren't tested.", "volume_change_on_forming_from_the_solid_elements_percent": 1.7, "heat_of_formation_kJ_per_mole_of_atoms": -24.34, "energy_above_its_rivals_kJ_per_mole_of_atoms": 4.41, "rivals_lowest_mixture_by_shares_of_the_atoms": {"Cu5Zn8": 0.406, "Cu9Al4": 0.374, "CuAl": 0.07, "PtAl2": 0.15}, "largest_move_of_an_atom_on_relaxing_angstrom": 0.16, "largest_strain_of_the_cells_shape_percent": 2.3, "passes_the_test_of_stability": true, "test_of_stability": "On relaxing, no atom moves by over 0.6 Å and the cell's shape strains by at most 12%. The crystal also lies at most 5 kJ for each mole of atoms above its rivals, or, if the compound without additives already lies above its own rivals, at most 5 kJ more than that.", "volume_cubic_angstrom_per_atom": 13.728, "density_g_per_cm3": 7.432, "structure_before_relaxing": {"cell_angstrom": [[6.3221, 0.0, 0.0], [2.6024, 5.7625, 0.0], [2.6237, 1.6936, 7.5232]], "symbols": ["Cu", "Cu", "Cu", "Cu", "Cu", "Zn", "Zn", "Al", "Al", "Al", "Pt", "Cu", "Cu", "Cu", "Cu", "Zn", "Zn", "Zn", "Al", "Al"], "fractional_positions": [[0.0, 0.0, 0.0], [0.228, 0.554, 0.0545], [0.772, 0.446, 0.4455], [0.76, 0.728, 0.128], [0.24, 0.272, 0.372], [0.5, 0.5, 0.25], [0.543, 0.147, 0.0775], [0.457, 0.853, 0.4225], [0.013, 0.223, 0.191], [0.987, 0.777, 0.309], [0.0, -0.0, 0.5], [0.228, 0.554, 0.5545], [0.772, 0.446, 0.9455], [0.76, 0.728, 0.628], [0.24, 0.272, 0.872], [0.5, 0.5, 0.75], [0.543, 0.147, 0.5775], [0.457, 0.853, 0.9225], [0.013, 0.223, 0.691], [0.987, 0.777, 0.809]]}, "structure_after_relaxing": {"cell_angstrom": [[6.2959, 0.1292, -0.0096], [2.7092, 5.8233, -0.0459], [2.636, 1.6947, 7.5448]], "symbols": ["Cu", "Cu", "Cu", "Cu", "Cu", "Zn", "Zn", "Al", "Al", "Al", "Pt", "Cu", "Cu", "Cu", "Cu", "Zn", "Zn", "Zn", "Al", "Al"], "fractional_positions": [[0.00034, 0.00068, -0.00061], [0.23565, 0.5546, 0.05122], [0.75835, 0.45646, 0.44599], [0.77489, 0.71328, 0.13013], [0.22509, 0.29922, 0.36738], [0.50432, 0.49652, 0.2479], [0.53812, 0.14645, 0.07629], [0.46193, 0.85724, 0.41835], [0.00835, 0.24063, 0.18714], [0.99635, 0.76038, 0.3107], [0.00784, -0.00263, 0.499], [0.242, 0.54021, 0.5556], [0.7625, 0.44843, 0.94716], [0.77182, 0.70499, 0.62878], [0.22089, 0.29016, 0.87342], [0.49947, 0.49614, 0.75278], [0.53443, 0.14045, 0.58418], [0.46108, 0.8562, 0.92331], [0.00936, 0.23962, 0.68827], [0.98721, 0.76097, 0.81301]]}, "additives_sites": "One ordered arrangement, the lowest that the learned potential PET-MAD found on relaxing candidates. It also gave the starting volume.", "run_times": ["search of arrangements with the learned potential PET-MAD (20 atoms): 56 s on 16 vCPUs (AMD EPYC).", "r²SCAN relaxation of the cell, 2 runs (20 atoms): 610 to 2,064 s each on 16 vCPUs (Intel Xeon).", "r²SCAN bands in the DFT code (20 atoms): 121 s on 16 vCPUs (AMD EPYC)."]}